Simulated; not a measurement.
{"formula": "P2Te4O13", "space_group": "P2_1/c", "property": "infrared spectrum", "method": {"name": "r²SCAN+rVV10, from the harmonic vibrations at Γ and the Born charges, with the response to a field in r²SCAN", "program": "dft", "known_error": "In our tests of r²SCAN on 200 measured infrared and Raman lines of 41 crystals, half of the frequencies were within 1.6% and nine in ten within 7%, soft ones worst, but no intensity was compared with a measurement."}, "notes": ["By symmetry, the optical modes are 57Ag + 57Bg, seen in Raman spectra alone; and 56Au + 55Bu, seen in infrared spectra alone.", "Only a few kinds of bond are examined in naming a mode's motion, so it may also stretch others.", "The lines are at their harmonic, transverse frequencies. Stability away from Γ wasn't calculated. Intensities are areas, averaged over directions and for a mole of the formula as it's written. A relative one has the largest as 100, and is null where symmetry forbids the line. Brackets give the direction of the field that is absorbed. Only the main shares of the kinetic energy are given.", "The values leave out spin–orbit coupling.", "The remaining notes are on the crystal's structure and ground state.", "The gap in r²SCAN+rVV10 is typically 20 to 30% too narrow, by our tests."], "caution": "Some of these results are doubtful; see the notes after them.", "structure": {"cell": {"a": 11.198, "b": 4.645, "c": 22.442, "beta": 117.17}, "sites": [["P", "4e", 0.1365, 0.2425, 0.4426], ["P", "4e", 0.3025, 0.2184, 0.1775], ["Te", "4e", 0.0091, 0.6916, 0.8106], ["Te", "4e", 0.1821, 0.737, 0.5598], ["Te", "4e", 0.3491, 0.7009, 0.925], ["Te", "4e", 0.4778, 0.1979, 0.8491], ["O", "4e", 0.0113, 0.0642, 0.3982], ["O", "4e", 0.0414, 0.6677, 0.2346], ["O", "4e", 0.1057, 0.1291, 0.9982], ["O", "4e", 0.1653, 0.0208, 0.9042], ["O", "4e", 0.182, 0.0141, 0.1292], ["O", "4e", 0.194, 0.5615, 0.8473], ["O", "4e", 0.2585, 0.0398, 0.4794], ["O", "4e", 0.2702, 0.1856, 0.7322], ["O", "4e", 0.3073, 0.0259, 0.6334], ["O", "4e", 0.3505, 0.5921, 0.5721], ["O", "4e", 0.4036, 0.6558, 0.3555], ["O", "4e", 0.4349, 0.0536, 0.203], ["O", "4e", 0.4353, 0.1551, 0.4246]], "relaxed_in": "r²SCAN+rVV10", "starting_structure": "a measured one from the Crystallography Open Database"}, "values": {"infrared_active_lines": 111, "strongest_line_cm-1": 847, "its_intensity_km_per_mol": 1176, "total_intensity_km_per_mol": 20718, "highest_polar_longitudinal_frequency_cm-1": 1192, "lines": [{"frequency_cm-1": 32, "symmetry": "Au (∥ b)", "relative_intensity": 0, "raman_active": false, "kinetic_energy": "Te 62%, O 29%"}, {"frequency_cm-1": 32, "symmetry": "Bg", "relative_intensity": null, "raman_active": true, "kinetic_energy": "Te 60%, O 31%"}, {"frequency_cm-1": 40, "symmetry": "Bu (⊥ b)", "relative_intensity": 0, "raman_active": false, "kinetic_energy": "Te 71%, O 23%"}, {"frequency_cm-1": 44, "symmetry": "Ag", "relative_intensity": null, "raman_active": true, "kinetic_energy": "Te 72%, O 24%"}, {"frequency_cm-1": 50, "symmetry": "Bg", "relative_intensity": null, "raman_active": true, "kinetic_energy": "Te 73%, O 23%"}, {"frequency_cm-1": 51, "symmetry": "Au (∥ b)", "relative_intensity": 0, "raman_active": false, "kinetic_energy": "Te 72%, O 25%"}, {"frequency_cm-1": 54, "symmetry": "Ag", "relative_intensity": null, "raman_active": true, "kinetic_energy": "Te 74%, O 22%"}, {"frequency_cm-1": 57, "symmetry": "Bg", "relative_intensity": null, "raman_active": true, "kinetic_energy": "Te 64%, O 28%"}, {"frequency_cm-1": 61, "symmetry": "Ag", "relative_intensity": null, "raman_active": true, "kinetic_energy": "Te 65%, O 27%"}, {"frequency_cm-1": 61, "symmetry": "Bu (⊥ b)", "relative_intensity": 2, "raman_active": false, "kinetic_energy": "Te 69%, O 24%"}, {"frequency_cm-1": 63, "symmetry": "Au (∥ b)", "relative_intensity": 0, "raman_active": false, "kinetic_energy": "Te 66%, O 29%"}, {"frequency_cm-1": 64, "symmetry": "Bg", "relative_intensity": null, "raman_active": true, "kinetic_energy": "Te 77%, O 20%"}, {"frequency_cm-1": 66, "symmetry": "Bu (⊥ b)", "relative_intensity": 0, "raman_active": false, "kinetic_energy": "Te 78%, O 20%"}, {"frequency_cm-1": 68, "symmetry": "Ag", "relative_intensity": null, "raman_active": true, "kinetic_energy": "Te 78%, O 20%"}, {"frequency_cm-1": 69, "symmetry": "Au (∥ b)", "relative_intensity": 0, "raman_active": false, "kinetic_energy": "Te 76%, O 22%"}, {"frequency_cm-1": 71, "symmetry": "Bg", "relative_intensity": null, "raman_active": true, "kinetic_energy": "Te 72%, O 21%"}, {"frequency_cm-1": 76, "symmetry": "Bu (⊥ b)", "relative_intensity": 3, "raman_active": false, "kinetic_energy": "Te 71%, O 23%"}, {"frequency_cm-1": 77, "symmetry": "Ag", "relative_intensity": null, "raman_active": true, "kinetic_energy": "Te 62%, O 30%"}, {"frequency_cm-1": 79, "symmetry": "Bg", "relative_intensity": null, "raman_active": true, "kinetic_energy": "Te 61%, O 30%"}, {"frequency_cm-1": 85, "symmetry": "Ag", "relative_intensity": null, "raman_active": true, "kinetic_energy": "Te 66%, O 25%"}, {"frequency_cm-1": 89, "symmetry": "Bg", "relative_intensity": null, "raman_active": true, "kinetic_energy": "Te 72%, O 24%"}, {"frequency_cm-1": 92, "symmetry": "Au (∥ b)", "relative_intensity": 0, "raman_active": false, "kinetic_energy": "Te 74%, O 19%"}, {"frequency_cm-1": 97, "symmetry": "Ag", "relative_intensity": null, "raman_active": true, "kinetic_energy": "Te 76%, O 21%"}, {"frequency_cm-1": 103, "symmetry": "Au (∥ b)", "relative_intensity": 0, "raman_active": false, "kinetic_energy": "Te 62%, O 30%"}, {"frequency_cm-1": 111, "symmetry": "Bu (⊥ b)", "relative_intensity": 4, "raman_active": false, "kinetic_energy": "O 49%, Te 43%"}, {"frequency_cm-1": 113, "symmetry": "Ag", "relative_intensity": null, "raman_active": true, "kinetic_energy": "O 75%"}, {"frequency_cm-1": 121, "symmetry": "Bu (⊥ b)", "relative_intensity": 7, "raman_active": false, "kinetic_energy": "O 67%, Te 23%"}, {"frequency_cm-1": 122, "symmetry": "Bg", "relative_intensity": null, "raman_active": true, "kinetic_energy": "O 78%, Te 18%", "motion": "turns PO₄ groups"}, {"frequency_cm-1": 122, "symmetry": "Au (∥ b)", "relative_intensity": 0, "raman_active": false, "kinetic_energy": "O 84%", "motion": "turns PO₄ groups"}, {"frequency_cm-1": 132, "symmetry": "Bu (⊥ b)", "relative_intensity": 15, "raman_active": false, "kinetic_energy": "O 51%, Te 42%"}, {"frequency_cm-1": 133, "symmetry": "Bg", "relative_intensity": null, "raman_active": true, "kinetic_energy": "Te 44%, O 43%"}, {"frequency_cm-1": 136, "symmetry": "Ag", "relative_intensity": null, "raman_active": true, "kinetic_energy": "O 61%, Te 35%"}, {"frequency_cm-1": 138, "symmetry": "Au (∥ b)", "relative_intensity": 5, "raman_active": false, "kinetic_energy": "O 70%, Te 24%"}, {"frequency_cm-1": 140, "symmetry": "Bg", "relative_intensity": null, "raman_active": true, "kinetic_energy": "O 63%, Te 28%"}, {"frequency_cm-1": 141, "symmetry": "Ag", "relative_intensity": null, "raman_active": true, "kinetic_energy": "O 63%, Te 25%"}, {"frequency_cm-1": 146, "symmetry": "Au (∥ b)", "relative_intensity": 4, "raman_active": false, "kinetic_energy": "O 64%, Te 27%"}, {"frequency_cm-1": 147, "symmetry": "Ag", "relative_intensity": null, "raman_active": true, "kinetic_energy": "Te 47%, O 42%"}, {"frequency_cm-1": 147, "symmetry": "Bu (⊥ b)", "relative_intensity": 5, "raman_active": false, "kinetic_energy": "O 59%, Te 31%"}, {"frequency_cm-1": 149, "symmetry": "Ag", "relative_intensity": null, "raman_active": true, "kinetic_energy": "O 65%, Te 32%"}, {"frequency_cm-1": 150, "symmetry": "Bu (⊥ b)", "relative_intensity": 21, "raman_active": false, "kinetic_energy": "O 65%, Te 23%"}, {"frequency_cm-1": 150, "symmetry": "Au (∥ b)", "relative_intensity": 1, "raman_active": false, "kinetic_energy": "O 54%, Te 38%"}, {"frequency_cm-1": 153, "symmetry": "Au (∥ b)", "relative_intensity": 14, "raman_active": false, "kinetic_energy": "O 52%, Te 38%"}, {"frequency_cm-1": 153, "symmetry": "Bu (⊥ b)", "relative_intensity": 44, "raman_active": false, "kinetic_energy": "O 58%, Te 32%"}, {"frequency_cm-1": 154, "symmetry": "Bg", "relative_intensity": null, "raman_active": true, "kinetic_energy": "O 54%, Te 34%"}, {"frequency_cm-1": 160, "symmetry": "Au (∥ b)", "relative_intensity": 3, "raman_active": false, "kinetic_energy": "Te 52%, O 41%"}, {"frequency_cm-1": 161, "symmetry": "Bg", "relative_intensity": null, "raman_active": true, "kinetic_energy": "O 64%, Te 27%"}, {"frequency_cm-1": 161, "symmetry": "Ag", "relative_intensity": null, "raman_active": true, "kinetic_energy": "O 67%, Te 24%"}, {"frequency_cm-1": 164, "symmetry": "Bu (⊥ b)", "relative_intensity": 21, "raman_active": false, "kinetic_energy": "O 59%, Te 36%"}, {"frequency_cm-1": 165, "symmetry": "Bg", "relative_intensity": null, "raman_active": true, "kinetic_energy": "O 63%, Te 32%"}, {"frequency_cm-1": 170, "symmetry": "Au (∥ b)", "relative_intensity": 0, "raman_active": false, "kinetic_energy": "O 55%, Te 41%"}, {"frequency_cm-1": 174, "symmetry": "Ag", "relative_intensity": null, "raman_active": true, "kinetic_energy": "Te 48%, O 46%"}, {"frequency_cm-1": 175, "symmetry": "Au (∥ b)", "relative_intensity": 17, "raman_active": false, "kinetic_energy": "O 73%, Te 17%"}, {"frequency_cm-1": 178, "symmetry": "Bu (⊥ b)", "relative_intensity": 3, "raman_active": false, "kinetic_energy": "O 49%, Te 39%"}, {"frequency_cm-1": 180, "symmetry": "Ag", "relative_intensity": null, "raman_active": true, "kinetic_energy": "O 76%, Te 17%"}, {"frequency_cm-1": 181, "symmetry": "Bu (⊥ b)", "relative_intensity": 15, "raman_active": false, "kinetic_energy": "O 49%, Te 48%"}, {"frequency_cm-1": 181, "symmetry": "Bg", "relative_intensity": null, "raman_active": true, "kinetic_energy": "Te 54%, O 38%"}, {"frequency_cm-1": 186, "symmetry": "Ag", "relative_intensity": null, "raman_active": true, "kinetic_energy": "O 57%, Te 39%"}, {"frequency_cm-1": 186, "symmetry": "Bg", "relative_intensity": null, "raman_active": true, "kinetic_energy": "O 59%, Te 37%"}, {"frequency_cm-1": 193, "symmetry": "Au (∥ b)", "relative_intensity": 0, "raman_active": false, "kinetic_energy": "Te 62%, O 36%"}, {"frequency_cm-1": 195, "symmetry": "Ag", "relative_intensity": null, "raman_active": true, "kinetic_energy": "O 67%, Te 26%"}, {"frequency_cm-1": 195, "symmetry": "Bu (⊥ b)", "relative_intensity": 3, "raman_active": false, "kinetic_energy": "Te 62%, O 36%"}, {"frequency_cm-1": 197, "symmetry": "Bg", "relative_intensity": null, "raman_active": true, "kinetic_energy": "Te 52%, O 46%"}, {"frequency_cm-1": 198, "symmetry": "Au (∥ b)", "relative_intensity": 47, "raman_active": false, "kinetic_energy": "O 80%"}, {"frequency_cm-1": 200, "symmetry": "Bu (⊥ b)", "relative_intensity": 20, "raman_active": false, "kinetic_energy": "O 54%, Te 43%"}, {"frequency_cm-1": 202, "symmetry": "Bg", "relative_intensity": null, "raman_active": true, "kinetic_energy": "O 62%, Te 31%"}, {"frequency_cm-1": 205, "symmetry": "Au (∥ b)", "relative_intensity": 0, "raman_active": false, "kinetic_energy": "Te 48%, O 44%"}, {"frequency_cm-1": 208, "symmetry": "Bg", "relative_intensity": null, "raman_active": true, "kinetic_energy": "Te 52%, O 46%"}, {"frequency_cm-1": 212, "symmetry": "Bu (⊥ b)", "relative_intensity": 11, "raman_active": false, "kinetic_energy": "O 54%, Te 44%"}, {"frequency_cm-1": 214, "symmetry": "Bu (⊥ b)", "relative_intensity": 9, "raman_active": false, "kinetic_energy": "O 79%"}, {"frequency_cm-1": 214, "symmetry": "Ag", "relative_intensity": null, "raman_active": true, "kinetic_energy": "O 54%, Te 44%"}, {"frequency_cm-1": 214, "symmetry": "Au (∥ b)", "relative_intensity": 0, "raman_active": false, "kinetic_energy": "O 68%, Te 30%"}, {"frequency_cm-1": 216, "symmetry": "Au (∥ b)", "relative_intensity": 1, "raman_active": false, "kinetic_energy": "O 68%, Te 25%"}, {"frequency_cm-1": 220, "symmetry": "Ag", "relative_intensity": null, "raman_active": true, "kinetic_energy": "Te 56%, O 41%"}, {"frequency_cm-1": 222, "symmetry": "Ag", "relative_intensity": null, "raman_active": true, "kinetic_energy": "O 66%, Te 24%"}, {"frequency_cm-1": 226, "symmetry": "Bu (⊥ b)", "relative_intensity": 5, "raman_active": false, "kinetic_energy": "O 61%, Te 34%"}, {"frequency_cm-1": 226, "symmetry": "Au (∥ b)", "relative_intensity": 3, "raman_active": false, "kinetic_energy": "O 59%, Te 39%"}, {"frequency_cm-1": 226, "symmetry": "Bg", "relative_intensity": null, "raman_active": true, "kinetic_energy": "O 55%, Te 39%"}, {"frequency_cm-1": 229, "symmetry": "Bg", "relative_intensity": null, "raman_active": true, "kinetic_energy": "O 56%, Te 38%"}, {"frequency_cm-1": 230, "symmetry": "Bu (⊥ b)", "relative_intensity": 13, "raman_active": false, "kinetic_energy": "O 46%, Te 46%"}, {"frequency_cm-1": 231, "symmetry": "Ag", "relative_intensity": null, "raman_active": true, "kinetic_energy": "O 70%, Te 22%"}, {"frequency_cm-1": 232, "symmetry": "Ag", "relative_intensity": null, "raman_active": true, "kinetic_energy": "Te 63%, O 35%"}, {"frequency_cm-1": 235, "symmetry": "Bg", "relative_intensity": null, "raman_active": true, "kinetic_energy": "O 78%, Te 17%"}, {"frequency_cm-1": 235, "symmetry": "Bu (⊥ b)", "relative_intensity": 6, "raman_active": false, "kinetic_energy": "O 74%, Te 18%"}, {"frequency_cm-1": 235, "symmetry": "Au (∥ b)", "relative_intensity": 4, "raman_active": false, "kinetic_energy": "O 52%, Te 43%"}, {"frequency_cm-1": 245, "symmetry": "Au (∥ b)", "relative_intensity": 12, "raman_active": false, "kinetic_energy": "O 52%, Te 45%"}, {"frequency_cm-1": 249, "symmetry": "Bu (⊥ b)", "relative_intensity": 26, "raman_active": false, "kinetic_energy": "O 57%, Te 37%"}, {"frequency_cm-1": 249, "symmetry": "Bg", "relative_intensity": null, "raman_active": true, "kinetic_energy": "O 75%, Te 22%"}, {"frequency_cm-1": 253, "symmetry": "Ag", "relative_intensity": null, "raman_active": true, "kinetic_energy": "O 87%", "motion": "turns PO₄ groups"}, {"frequency_cm-1": 254, "symmetry": "Bg", "relative_intensity": null, "raman_active": true, "kinetic_energy": "O 76%, Te 19%"}, {"frequency_cm-1": 261, "symmetry": "Ag", "relative_intensity": null, "raman_active": true, "kinetic_energy": "O 74%, Te 22%"}, {"frequency_cm-1": 261, "symmetry": "Au (∥ b)", "relative_intensity": 3, "raman_active": false, "kinetic_energy": "O 79%, Te 18%"}, {"frequency_cm-1": 268, "symmetry": "Bu (⊥ b)", "relative_intensity": 9, "raman_active": false, "kinetic_energy": "O 80%, Te 16%"}, {"frequency_cm-1": 273, "symmetry": "Bu (⊥ b)", "relative_intensity": 2, "raman_active": false, "kinetic_energy": "O 76%, Te 22%"}, {"frequency_cm-1": 273, "symmetry": "Au (∥ b)", "relative_intensity": 12, "raman_active": false, "kinetic_energy": "O 84%"}, {"frequency_cm-1": 274, "symmetry": "Bg", "relative_intensity": null, "raman_active": true, "kinetic_energy": "O 69%, Te 28%"}, {"frequency_cm-1": 279, "symmetry": "Ag", "relative_intensity": null, "raman_active": true, "kinetic_energy": "O 69%, Te 18%"}, {"frequency_cm-1": 283, "symmetry": "Bg", "relative_intensity": null, "raman_active": true, "kinetic_energy": "O 80%, Te 17%"}, {"frequency_cm-1": 285, "symmetry": "Bu (⊥ b)", "relative_intensity": 25, "raman_active": false, "kinetic_energy": "O 85%"}, {"frequency_cm-1": 300, "symmetry": "Ag", "relative_intensity": null, "raman_active": true, "kinetic_energy": "O 78%"}, {"frequency_cm-1": 304, "symmetry": "Au (∥ b)", "relative_intensity": 32, "raman_active": false, "kinetic_energy": "O 75%"}, {"frequency_cm-1": 304, "symmetry": "Bu (⊥ b)", "relative_intensity": 10, "raman_active": false, "kinetic_energy": "O 74%"}, {"frequency_cm-1": 305, "symmetry": "Bg", "relative_intensity": null, "raman_active": true, "kinetic_energy": "O 72%, P 15%"}, {"frequency_cm-1": 310, "symmetry": "Au (∥ b)", "relative_intensity": 0, "raman_active": false, "kinetic_energy": "O 77%"}, {"frequency_cm-1": 311, "symmetry": "Bg", "relative_intensity": null, "raman_active": true, "kinetic_energy": "O 84%"}, {"frequency_cm-1": 311, "symmetry": "Ag", "relative_intensity": null, "raman_active": true, "kinetic_energy": "O 73%"}, {"frequency_cm-1": 315, "symmetry": "Bu (⊥ b)", "relative_intensity": 8, "raman_active": false, "kinetic_energy": "O 94%"}, {"frequency_cm-1": 320, "symmetry": "Ag", "relative_intensity": null, "raman_active": true, "kinetic_energy": "O 85%"}, {"frequency_cm-1": 322, "symmetry": "Au (∥ b)", "relative_intensity": 8, "raman_active": false, "kinetic_energy": "O 77%, Te 17%"}, {"frequency_cm-1": 325, "symmetry": "Bg", "relative_intensity": null, "raman_active": true, "kinetic_energy": "O 94%"}, {"frequency_cm-1": 327, "symmetry": "Au (∥ b)", "relative_intensity": 10, "raman_active": false, "kinetic_energy": "O 89%"}, {"frequency_cm-1": 327, "symmetry": "Ag", "relative_intensity": null, "raman_active": true, "kinetic_energy": "O 88%"}, {"frequency_cm-1": 329, "symmetry": "Bu (⊥ b)", "relative_intensity": 1, "raman_active": false, "kinetic_energy": "O 92%"}, {"frequency_cm-1": 330, "symmetry": "Bg", "relative_intensity": null, "raman_active": true, "kinetic_energy": "O 79%"}, {"frequency_cm-1": 378, "symmetry": "Bu (⊥ b)", "relative_intensity": 14, "raman_active": false, "kinetic_energy": "O 93%"}, {"frequency_cm-1": 379, "symmetry": "Bg", "relative_intensity": null, "raman_active": true, "kinetic_energy": "O 92%"}, {"frequency_cm-1": 389, "symmetry": "Ag", "relative_intensity": null, "raman_active": true, "kinetic_energy": "O 91%"}, {"frequency_cm-1": 390, "symmetry": "Au (∥ b)", "relative_intensity": 0, "raman_active": false, "kinetic_energy": "O 92%"}, {"frequency_cm-1": 400, "symmetry": "Bg", "relative_intensity": null, "raman_active": true, "kinetic_energy": "O 97%", "motion": "bends PO₄ groups"}, {"frequency_cm-1": 400, "symmetry": "Ag", "relative_intensity": null, "raman_active": true, "kinetic_energy": "O 95%", "motion": "bends PO₄ groups"}, {"frequency_cm-1": 403, "symmetry": "Bu (⊥ b)", "relative_intensity": 7, "raman_active": false, "kinetic_energy": "O 95%", "motion": "bends PO₄ groups"}, {"frequency_cm-1": 405, "symmetry": "Au (∥ b)", "relative_intensity": 0, "raman_active": false, "kinetic_energy": "O 93%"}, {"frequency_cm-1": 410, "symmetry": "Ag", "relative_intensity": null, "raman_active": true, "kinetic_energy": "O 97%", "motion": "bends PO₄ groups"}, {"frequency_cm-1": 410, "symmetry": "Au (∥ b)", "relative_intensity": 1, "raman_active": false, "kinetic_energy": "O 97%", "motion": "bends PO₄ groups"}, {"frequency_cm-1": 412, "symmetry": "Bg", "relative_intensity": null, "raman_active": true, "kinetic_energy": "O 90%"}, {"frequency_cm-1": 416, "symmetry": "Bu (⊥ b)", "relative_intensity": 0, "raman_active": false, "kinetic_energy": "O 95%", "motion": "bends PO₄ groups"}, {"frequency_cm-1": 416, "symmetry": "Ag", "relative_intensity": null, "raman_active": true, "kinetic_energy": "O 92%"}, {"frequency_cm-1": 417, "symmetry": "Bg", "relative_intensity": null, "raman_active": true, "kinetic_energy": "O 96%", "motion": "bends PO₄ groups"}, {"frequency_cm-1": 426, "symmetry": "Ag", "relative_intensity": null, "raman_active": true, "kinetic_energy": "O 89%"}, {"frequency_cm-1": 426, "symmetry": "Au (∥ b)", "relative_intensity": 0, "raman_active": false, "kinetic_energy": "O 89%"}, {"frequency_cm-1": 433, "symmetry": "Bu (⊥ b)", "relative_intensity": 9, "raman_active": false, "kinetic_energy": "O 89%", "motion": "bends PO₄ groups"}, {"frequency_cm-1": 444, "symmetry": "Au (∥ b)", "relative_intensity": 1, "raman_active": false, "kinetic_energy": "O 88%"}, {"frequency_cm-1": 447, "symmetry": "Bu (⊥ b)", "relative_intensity": 8, "raman_active": false, "kinetic_energy": "O 90%", "motion": "bends PO₄ groups"}, {"frequency_cm-1": 450, "symmetry": "Au (∥ b)", "relative_intensity": 0, "raman_active": false, "kinetic_energy": "O 95%", "motion": "bends PO₄ groups"}, {"frequency_cm-1": 454, "symmetry": "Bg", "relative_intensity": null, "raman_active": true, "kinetic_energy": "O 90%", "motion": "bends PO₄ groups"}, {"frequency_cm-1": 455, "symmetry": "Ag", "relative_intensity": null, "raman_active": true, "kinetic_energy": "O 90%", "motion": "bends PO₄ groups"}, {"frequency_cm-1": 461, "symmetry": "Bu (⊥ b)", "relative_intensity": 14, "raman_active": false, "kinetic_energy": "O 91%"}, {"frequency_cm-1": 462, "symmetry": "Au (∥ b)", "relative_intensity": 1, "raman_active": false, "kinetic_energy": "O 90%"}, {"frequency_cm-1": 467, "symmetry": "Bg", "relative_intensity": null, "raman_active": true, "kinetic_energy": "O 89%"}, {"frequency_cm-1": 470, "symmetry": "Ag", "relative_intensity": null, "raman_active": true, "kinetic_energy": "O 92%"}, {"frequency_cm-1": 472, "symmetry": "Bu (⊥ b)", "relative_intensity": 13, "raman_active": false, "kinetic_energy": "O 91%"}, {"frequency_cm-1": 481, "symmetry": "Bg", "relative_intensity": null, "raman_active": true, "kinetic_energy": "O 91%"}, {"frequency_cm-1": 489, "symmetry": "Ag", "relative_intensity": null, "raman_active": true, "kinetic_energy": "O 86%"}, {"frequency_cm-1": 494, "symmetry": "Bg", "relative_intensity": null, "raman_active": true, "kinetic_energy": "O 85%"}, {"frequency_cm-1": 498, "symmetry": "Au (∥ b)", "relative_intensity": 1, "raman_active": false, "kinetic_energy": "O 87%"}, {"frequency_cm-1": 500, "symmetry": "Bu (⊥ b)", "relative_intensity": 34, "raman_active": false, "kinetic_energy": "O 81%"}, {"frequency_cm-1": 509, "symmetry": "Au (∥ b)", "relative_intensity": 1, "raman_active": false, "kinetic_energy": "O 76%, P 18%", "motion": "bends PO₄ groups"}, {"frequency_cm-1": 512, "symmetry": "Ag", "relative_intensity": null, "raman_active": true, "kinetic_energy": "O 81%"}, {"frequency_cm-1": 517, "symmetry": "Bu (⊥ b)", "relative_intensity": 12, "raman_active": false, "kinetic_energy": "O 84%"}, {"frequency_cm-1": 518, "symmetry": "Bg", "relative_intensity": null, "raman_active": true, "kinetic_energy": "O 69%, P 28%", "motion": "bends PO₄ groups"}, {"frequency_cm-1": 520, "symmetry": "Bu (⊥ b)", "relative_intensity": 3, "raman_active": false, "kinetic_energy": "O 69%, P 30%", "motion": "bends PO₄ groups"}, {"frequency_cm-1": 521, "symmetry": "Au (∥ b)", "relative_intensity": 15, "raman_active": false, "kinetic_energy": "O 67%, P 33%", "motion": "bends PO₄ groups"}, {"frequency_cm-1": 521, "symmetry": "Ag", "relative_intensity": null, "raman_active": true, "kinetic_energy": "O 70%, P 29%", "motion": "bends PO₄ groups"}, {"frequency_cm-1": 523, "symmetry": "Bg", "relative_intensity": null, "raman_active": true, "kinetic_energy": "O 70%, P 29%", "motion": "bends PO₄ groups"}, {"frequency_cm-1": 525, "symmetry": "Ag", "relative_intensity": null, "raman_active": true, "kinetic_energy": "O 70%, P 28%", "motion": "bends PO₄ groups"}, {"frequency_cm-1": 525, "symmetry": "Bu (⊥ b)", "relative_intensity": 14, "raman_active": false, "kinetic_energy": "O 72%, P 25%", "motion": "bends PO₄ groups"}, {"frequency_cm-1": 529, "symmetry": "Au (∥ b)", "relative_intensity": 2, "raman_active": false, "kinetic_energy": "O 77%, P 19%"}, {"frequency_cm-1": 531, "symmetry": "Bg", "relative_intensity": null, "raman_active": true, "kinetic_energy": "O 83%"}, {"frequency_cm-1": 548, "symmetry": "Ag", "relative_intensity": null, "raman_active": true, "kinetic_energy": "O 77%, P 22%", "motion": "bends PO₄ groups"}, {"frequency_cm-1": 552, "symmetry": "Bu (⊥ b)", "relative_intensity": 8, "raman_active": false, "kinetic_energy": "O 79%, P 19%", "motion": "bends PO₄ groups"}, {"frequency_cm-1": 554, "symmetry": "Bg", "relative_intensity": null, "raman_active": true, "kinetic_energy": "O 80%, P 18%", "motion": "bends PO₄ groups"}, {"frequency_cm-1": 556, "symmetry": "Au (∥ b)", "relative_intensity": 0, "raman_active": false, "kinetic_energy": "O 78%, P 19%", "motion": "bends PO₄ groups"}, {"frequency_cm-1": 561, "symmetry": "Bu (⊥ b)", "relative_intensity": 22, "raman_active": false, "kinetic_energy": "O 81%, P 16%", "motion": "bends PO₄ groups"}, {"frequency_cm-1": 562, "symmetry": "Au (∥ b)", "relative_intensity": 1, "raman_active": false, "kinetic_energy": "O 82%, P 15%", "motion": "bends PO₄ groups"}, {"frequency_cm-1": 563, "symmetry": "Bg", "relative_intensity": null, "raman_active": true, "kinetic_energy": "O 81%, P 17%", "motion": "bends PO₄ groups"}, {"frequency_cm-1": 564, "symmetry": "Ag", "relative_intensity": null, "raman_active": true, "kinetic_energy": "O 80%, P 15%", "motion": "bends PO₄ groups"}, {"frequency_cm-1": 581, "symmetry": "Bu (⊥ b)", "relative_intensity": 33, "raman_active": false, "kinetic_energy": "O 76%, P 23%", "motion": "bends PO₄ groups"}, {"frequency_cm-1": 583, "symmetry": "Au (∥ b)", "relative_intensity": 10, "raman_active": false, "kinetic_energy": "O 78%, P 21%", "motion": "bends PO₄ groups"}, {"frequency_cm-1": 586, "symmetry": "Bg", "relative_intensity": null, "raman_active": true, "kinetic_energy": "O 78%, P 21%", "motion": "bends PO₄ groups"}, {"frequency_cm-1": 586, "symmetry": "Ag", "relative_intensity": null, "raman_active": true, "kinetic_energy": "O 79%, P 19%", "motion": "bends PO₄ groups"}, {"frequency_cm-1": 609, "symmetry": "Bg", "relative_intensity": null, "raman_active": true, "kinetic_energy": "O 90%", "motion": "stretches Te–O"}, {"frequency_cm-1": 612, "symmetry": "Bu (⊥ b)", "relative_intensity": 21, "raman_active": false, "kinetic_energy": "O 92%", "motion": "stretches Te–O"}, {"frequency_cm-1": 614, "symmetry": "Ag", "relative_intensity": null, "raman_active": true, "kinetic_energy": "O 93%", "motion": "stretches Te–O"}, {"frequency_cm-1": 617, "symmetry": "Au (∥ b)", "relative_intensity": 70, "raman_active": false, "kinetic_energy": "O 90%", "motion": "stretches Te–O"}, {"frequency_cm-1": 620, "symmetry": "Bu (⊥ b)", "relative_intensity": 36, "raman_active": false, "kinetic_energy": "O 73%, P 23%", "motion": "bends PO₄ groups"}, {"frequency_cm-1": 624, "symmetry": "Bg", "relative_intensity": null, "raman_active": true, "kinetic_energy": "O 77%, P 19%", "motion": "bends PO₄ groups"}, {"frequency_cm-1": 625, "symmetry": "Ag", "relative_intensity": null, "raman_active": true, "kinetic_energy": "O 75%, P 21%", "motion": "bends PO₄ groups"}, {"frequency_cm-1": 626, "symmetry": "Au (∥ b)", "relative_intensity": 23, "raman_active": false, "kinetic_energy": "O 78%, P 18%", "motion": "bends PO₄ groups"}, {"frequency_cm-1": 637, "symmetry": "Au (∥ b)", "relative_intensity": 48, "raman_active": false, "kinetic_energy": "O 95%", "motion": "stretches Te–O"}, {"frequency_cm-1": 637, "symmetry": "Ag", "relative_intensity": null, "raman_active": true, "kinetic_energy": "O 95%", "motion": "stretches Te–O"}, {"frequency_cm-1": 654, "symmetry": "Bu (⊥ b)", "relative_intensity": 100, "raman_active": false, "kinetic_energy": "O 95%", "motion": "stretches Te–O"}, {"frequency_cm-1": 669, "symmetry": "Bg", "relative_intensity": null, "raman_active": true, "kinetic_energy": "O 94%", "motion": "stretches Te–O"}, {"frequency_cm-1": 683, "symmetry": "Ag", "relative_intensity": null, "raman_active": true, "kinetic_energy": "O 94%", "motion": "stretches Te–O"}, {"frequency_cm-1": 686, "symmetry": "Au (∥ b)", "relative_intensity": 15, "raman_active": false, "kinetic_energy": "O 94%", "motion": "stretches Te–O"}, {"frequency_cm-1": 709, "symmetry": "Bu (⊥ b)", "relative_intensity": 16, "raman_active": false, "kinetic_energy": "O 94%", "motion": "stretches Te–O"}, {"frequency_cm-1": 714, "symmetry": "Bg", "relative_intensity": null, "raman_active": true, "kinetic_energy": "O 93%", "motion": "stretches Te–O"}, {"frequency_cm-1": 735, "symmetry": "Au (∥ b)", "relative_intensity": 4, "raman_active": false, "kinetic_energy": "O 95%", "motion": "stretches Te–O"}, {"frequency_cm-1": 740, "symmetry": "Ag", "relative_intensity": null, "raman_active": true, "kinetic_energy": "O 94%", "motion": "stretches Te–O"}, {"frequency_cm-1": 762, "symmetry": "Bu (⊥ b)", "relative_intensity": 88, "raman_active": false, "kinetic_energy": "O 93%", "motion": "stretches Te–O"}, {"frequency_cm-1": 773, "symmetry": "Bg", "relative_intensity": null, "raman_active": true, "kinetic_energy": "O 92%", "motion": "stretches Te–O"}, {"frequency_cm-1": 779, "symmetry": "Ag", "relative_intensity": null, "raman_active": true, "kinetic_energy": "O 93%", "motion": "stretches Te–O"}, {"frequency_cm-1": 782, "symmetry": "Au (∥ b)", "relative_intensity": 11, "raman_active": false, "kinetic_energy": "O 93%", "motion": "stretches Te–O"}, {"frequency_cm-1": 786, "symmetry": "Bu (⊥ b)", "relative_intensity": 2, "raman_active": false, "kinetic_energy": "O 94%", "motion": "stretches Te–O"}, {"frequency_cm-1": 789, "symmetry": "Bg", "relative_intensity": null, "raman_active": true, "kinetic_energy": "O 94%", "motion": "stretches Te–O"}, {"frequency_cm-1": 838, "symmetry": "Bu (⊥ b)", "relative_intensity": 27, "raman_active": false, "kinetic_energy": "O 71%, P 28%", "motion": "stretches P–O antisymmetrically"}, {"frequency_cm-1": 846, "symmetry": "Bg", "relative_intensity": null, "raman_active": true, "kinetic_energy": "O 70%, P 29%", "motion": "stretches P–O antisymmetrically"}, {"frequency_cm-1": 847, "symmetry": "Au (∥ b)", "relative_intensity": 100, "raman_active": false, "kinetic_energy": "O 70%, P 29%", "motion": "stretches P–O antisymmetrically"}, {"frequency_cm-1": 847, "symmetry": "Ag", "relative_intensity": null, "raman_active": true, "kinetic_energy": "O 70%, P 29%", "motion": "stretches P–O antisymmetrically"}, {"frequency_cm-1": 924, "symmetry": "Bu (⊥ b)", "relative_intensity": 73, "raman_active": false, "kinetic_energy": "O 76%, P 23%", "motion": "stretches P–O"}, {"frequency_cm-1": 929, "symmetry": "Bg", "relative_intensity": null, "raman_active": true, "kinetic_energy": "O 78%, P 21%", "motion": "stretches P–O"}, {"frequency_cm-1": 930, "symmetry": "Ag", "relative_intensity": null, "raman_active": true, "kinetic_energy": "O 82%, P 17%", "motion": "stretches P–O"}, {"frequency_cm-1": 942, "symmetry": "Au (∥ b)", "relative_intensity": 5, "raman_active": false, "kinetic_energy": "O 95%", "motion": "stretches P–O"}, {"frequency_cm-1": 946, "symmetry": "Bu (⊥ b)", "relative_intensity": 11, "raman_active": false, "kinetic_energy": "O 91%", "motion": "stretches P–O"}, {"frequency_cm-1": 948, "symmetry": "Ag", "relative_intensity": null, "raman_active": true, "kinetic_energy": "O 94%", "motion": "stretches P–O"}, {"frequency_cm-1": 948, "symmetry": "Bg", "relative_intensity": null, "raman_active": true, "kinetic_energy": "O 94%", "motion": "stretches P–O"}, {"frequency_cm-1": 949, "symmetry": "Au (∥ b)", "relative_intensity": 42, "raman_active": false, "kinetic_energy": "O 85%", "motion": "stretches P–O"}, {"frequency_cm-1": 962, "symmetry": "Au (∥ b)", "relative_intensity": 41, "raman_active": false, "kinetic_energy": "O 69%, P 31%", "motion": "stretches P–O antisymmetrically"}, {"frequency_cm-1": 962, "symmetry": "Bu (⊥ b)", "relative_intensity": 14, "raman_active": false, "kinetic_energy": "O 73%, P 27%", "motion": "stretches P–O"}, {"frequency_cm-1": 977, "symmetry": "Ag", "relative_intensity": null, "raman_active": true, "kinetic_energy": "O 72%, P 28%", "motion": "stretches P–O antisymmetrically"}, {"frequency_cm-1": 977, "symmetry": "Bg", "relative_intensity": null, "raman_active": true, "kinetic_energy": "O 74%, P 26%", "motion": "stretches P–O"}, {"frequency_cm-1": 995, "symmetry": "Bu (⊥ b)", "relative_intensity": 91, "raman_active": false, "kinetic_energy": "O 70%, P 30%", "motion": "stretches P–O antisymmetrically"}, {"frequency_cm-1": 1007, "symmetry": "Bg", "relative_intensity": null, "raman_active": true, "kinetic_energy": "O 64%, P 36%", "motion": "stretches P–O antisymmetrically"}, {"frequency_cm-1": 1012, "symmetry": "Ag", "relative_intensity": null, "raman_active": true, "kinetic_energy": "O 61%, P 39%", "motion": "stretches P–O antisymmetrically"}, {"frequency_cm-1": 1017, "symmetry": "Au (∥ b)", "relative_intensity": 48, "raman_active": false, "kinetic_energy": "O 62%, P 37%", "motion": "stretches P–O antisymmetrically"}, {"frequency_cm-1": 1018, "symmetry": "Bg", "relative_intensity": null, "raman_active": true, "kinetic_energy": "O 64%, P 35%", "motion": "stretches P–O antisymmetrically"}, {"frequency_cm-1": 1022, "symmetry": "Ag", "relative_intensity": null, "raman_active": true, "kinetic_energy": "O 63%, P 36%", "motion": "stretches P–O antisymmetrically"}, {"frequency_cm-1": 1032, "symmetry": "Bu (⊥ b)", "relative_intensity": 7, "raman_active": false, "kinetic_energy": "O 62%, P 37%", "motion": "stretches P–O antisymmetrically"}, {"frequency_cm-1": 1038, "symmetry": "Au (∥ b)", "relative_intensity": 6, "raman_active": false, "kinetic_energy": "O 59%, P 41%", "motion": "stretches P–O antisymmetrically"}, {"frequency_cm-1": 1050, "symmetry": "Bu (⊥ b)", "relative_intensity": 44, "raman_active": false, "kinetic_energy": "O 58%, P 41%", "motion": "stretches P–O antisymmetrically"}, {"frequency_cm-1": 1060, "symmetry": "Au (∥ b)", "relative_intensity": 40, "raman_active": false, "kinetic_energy": "O 59%, P 41%", "motion": "stretches P–O antisymmetrically"}, {"frequency_cm-1": 1072, "symmetry": "Ag", "relative_intensity": null, "raman_active": true, "kinetic_energy": "O 58%, P 41%", "motion": "stretches P–O antisymmetrically"}, {"frequency_cm-1": 1073, "symmetry": "Bg", "relative_intensity": null, "raman_active": true, "kinetic_energy": "O 59%, P 41%", "motion": "stretches P–O antisymmetrically"}, {"frequency_cm-1": 1143, "symmetry": "Au (∥ b)", "relative_intensity": 6, "raman_active": false, "kinetic_energy": "O 57%, P 43%", "motion": "stretches P–O antisymmetrically"}, {"frequency_cm-1": 1144, "symmetry": "Ag", "relative_intensity": null, "raman_active": true, "kinetic_energy": "O 57%, P 43%", "motion": "stretches P–O antisymmetrically"}, {"frequency_cm-1": 1163, "symmetry": "Bu (⊥ b)", "relative_intensity": 80, "raman_active": false, "kinetic_energy": "O 56%, P 43%", "motion": "stretches P–O antisymmetrically"}, {"frequency_cm-1": 1179, "symmetry": "Bg", "relative_intensity": null, "raman_active": true, "kinetic_energy": "O 56%, P 44%", "motion": "stretches P–O antisymmetrically"}]}, "ground_state": {"method": "r²SCAN+rVV10", "program": "dft", "energy_above_hull_meV_per_atom": 0, "magnetic_order": "none"}, "notes_on_the_results": {"notes": ["The second strongest line, at 654 cm⁻¹, is 100% as strong as the strongest, so a small error could make them change places.", "The Born charges, as means over directions and each element's atoms, are 4.09 for P, 4.97 for Te and −2.16 for O. A line's dipole needn't follow from the mean Born charges, since their principal values run from 3.10 to 4.86 for P, from 3.31 to 6.16 for Te and from −4.44 to −0.72 for O."]}, "run_times": {"this_property": ["r²SCAN+rVV10 finite-difference Γ-point phonons with their ground state (76 atoms, 10 k-points): 48 min on 16 vCPUs (Intel Xeon).", "r²SCAN DFPT permittivity and Born charges with their ground state (76 atoms, 10 k-points, further k-points of its own for the field's response): 2.8 min on 16 vCPUs (Intel Xeon 6975P-C).", "Together these used 13 vCPU-hours."]}}